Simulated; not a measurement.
{"formula": "MgCd3Se4", "space_group": "P-43m", "property": "infrared spectrum", "method": {"name": "r²SCAN+rVV10, from the harmonic vibrations at Γ and the Born charges, with the response to a field in r²SCAN", "program": "dft", "known_error": "In our tests of r²SCAN on 200 measured infrared and Raman lines of 41 crystals, half of the frequencies were within 1.6% and nine in ten within 7%, soft ones worst, but no intensity was compared with a measurement."}, "notes": ["By symmetry, the optical modes are A1 + E, seen in Raman spectra alone; 4T2, seen in both Raman and infrared spectra; and 2T1, seen in neither.", "The lines are at their harmonic, transverse frequencies. Stability away from Γ wasn't calculated. Intensities are areas, averaged over directions and for a mole of the formula as it's written. A relative one has the largest as 100, and is null where symmetry forbids the line. Only the main shares of the kinetic energy are given. A line with no motion named may still stretch bonds.", "The remaining notes are on the crystal's structure and ground state.", "The gap in r²SCAN+rVV10 is typically 20 to 30% too narrow, by our tests."], "caution": "Some of these results are doubtful; see the notes after them.", "values": {"infrared_active_lines": 4, "strongest_line_cm-1": 282, "its_intensity_km_per_mol": 608, "total_intensity_km_per_mol": 1480, "highest_polar_longitudinal_frequency_cm-1": 299, "lines": [{"frequency_cm-1": 40, "symmetry": "T1", "relative_intensity": null, "raman_active": false, "kinetic_energy": "Cd 71%, Se 29%"}, {"frequency_cm-1": 55, "symmetry": "T2", "relative_intensity": 1, "raman_active": true, "kinetic_energy": "Cd 47%, Se 43%"}, {"frequency_cm-1": 157, "symmetry": "T2", "relative_intensity": 45, "raman_active": true, "kinetic_energy": "Cd 69%, Se 28%", "motion": "stretches Cd–Se"}, {"frequency_cm-1": 173, "symmetry": "T2", "relative_intensity": 97, "raman_active": true, "kinetic_energy": "Se 66%, Cd 33%", "motion": "stretches Cd–Se"}, {"frequency_cm-1": 174, "symmetry": "A1", "relative_intensity": null, "raman_active": true, "kinetic_energy": "Se 100%"}, {"frequency_cm-1": 176, "symmetry": "E", "relative_intensity": null, "raman_active": true, "kinetic_energy": "Se 100%", "motion": "stretches Cd–Se"}, {"frequency_cm-1": 185, "symmetry": "T1", "relative_intensity": null, "raman_active": false, "kinetic_energy": "Se 71%, Cd 29%", "motion": "stretches Cd–Se"}, {"frequency_cm-1": 282, "symmetry": "T2", "relative_intensity": 100, "raman_active": true, "kinetic_energy": "Mg 83%, Se 17%", "motion": "stretches Mg–Se"}]}, "structure": {"cell": {"a": 6.057}, "sites": [["Mg", "1a", 0, 0, 0], ["Cd", "3c", 0, 0.5, 0.5], ["Se", "4e", 0.2446, 0.2446, 0.2446]], "relaxed_in": "r²SCAN+rVV10", "starting_structure": "a calculated one from the Open Quantum Materials Database"}, "ground_state": {"method": "r²SCAN+rVV10", "program": "dft", "energy_above_hull_meV_per_atom": 8, "magnetic_order": "none"}, "notes_on_the_results": {"notes": ["The second strongest line, at 173 cm⁻¹, is 97% as strong as the strongest, so a small error could make them change places.", "The Born charges, as means over directions and each element's atoms, are 1.89 for Mg, 2.20 for Cd and −2.13 for Se. A flat surface's strongest phonon polariton, at which the permittivity is −1, lies at 296 cm⁻¹."]}, "run_times": {"this_property": ["r²SCAN+rVV10 finite-difference Γ-point phonons with their ground state (8 atoms, 5×5×5 k-mesh): 58 s on 16 vCPUs (Intel Xeon).", "r²SCAN DFPT permittivity and Born charges with their ground state (8 atoms, 5×5×5 k-mesh, 10×10×10 k-mesh for the field's response in a reduced basis): 85 s on 16 vCPUs (Intel Xeon).", "Together these used 38 vCPU-minutes."]}}